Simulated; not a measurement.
{"formula": "C14H12MnN2O6", "space_group": "P2_1/c", "property": "electric field gradients and quadrupole couplings", "method": {"name": "r²SCAN+rVV10", "program": "dft", "known_error": "In our tests on 74 crystals, none a known magnet or with a U, 83 quadrupole couplings lay typically 10% from the measured ones, but small ones can be far off, and in four salts with nearly degenerate d orbitals Fe's Mössbauer splittings were mostly 1.6 to 3 times too large."}, "notes": ["The gradients are for atoms at rest. Vzz is the tensor's principal value of largest size. A coupling is the size of eQVzz/h, for the isotope's tabulated quadrupole moment Q (Stone, IAEA, INDC(NDS)-0833, 2021). A site's number counts its element's sites in the structure's order.", "The gradients are those of the magnetic state, whose order, uneven filling of the orbitals or slight distortion can give a site a gradient or an asymmetry that the structure's symmetry forbids. Where it makes a site's atoms differ, the largest is given. An NQR line leaves out the hyperfine field of that order, which would split it.", "Our tests had no ²H, and no ¹⁴N in a molecule. Where water or a CH₃, NH₃ or NH₄ group turns, a measured coupling is an average, and can be far smaller.", "The remaining notes are on the crystal's structure and ground state.", "Without a U, the gap in r²SCAN+rVV10 of a compound with moments on an open d shell can be several times too narrow.", "r²SCAN+rVV10 can choose the wrong magnetic order, or give one to a crystal that really has none."], "values": {"sites": {"N": {"Vzz_1e21_V_per_m2": -10.8, "asymmetry": 0.36, "isotope": "14N", "quadrupole_coupling_size_MHz": 5.35, "highest_NQR_line_MHz": 4.5}, "H1": {"Vzz_1e21_V_per_m2": 3.47, "asymmetry": 0.15, "isotope": "2H", "quadrupole_coupling_size_MHz": 0.24, "highest_NQR_line_MHz": 0.188}, "H2": {"Vzz_1e21_V_per_m2": 3.53, "asymmetry": 0.11, "isotope": "2H", "quadrupole_coupling_size_MHz": 0.244, "highest_NQR_line_MHz": 0.19}, "H3": {"Vzz_1e21_V_per_m2": 2.82, "asymmetry": 0.06, "isotope": "2H", "quadrupole_coupling_size_MHz": 0.195, "highest_NQR_line_MHz": 0.149}, "H4": {"Vzz_1e21_V_per_m2": 2.88, "asymmetry": 0.05, "isotope": "2H", "quadrupole_coupling_size_MHz": 0.199, "highest_NQR_line_MHz": 0.152}, "H5": {"Vzz_1e21_V_per_m2": 2.9, "asymmetry": 0.05, "isotope": "2H", "quadrupole_coupling_size_MHz": 0.2, "highest_NQR_line_MHz": 0.153}, "H6": {"Vzz_1e21_V_per_m2": 2.86, "asymmetry": 0.06, "isotope": "2H", "quadrupole_coupling_size_MHz": 0.198, "highest_NQR_line_MHz": 0.151}, "Mn": {"Vzz_1e21_V_per_m2": 2.22, "asymmetry": 0.04, "Vzz_axis": "at 82° to its shortest bond (to O)", "isotope": "55Mn", "quadrupole_coupling_size_MHz": 17.7, "highest_NQR_line_MHz": 5.32}, "C1": {"Vzz_1e21_V_per_m2": 3.73, "asymmetry": 0.55}, "C2": {"Vzz_1e21_V_per_m2": 2.39, "asymmetry": 0.55}, "C3": {"Vzz_1e21_V_per_m2": 3.44, "asymmetry": 0.13}, "C4": {"Vzz_1e21_V_per_m2": 3.31, "asymmetry": 0.08}, "C5": {"Vzz_1e21_V_per_m2": 3.03, "asymmetry": 0.16}, "C6": {"Vzz_1e21_V_per_m2": 3.09, "asymmetry": 0.17}, "C7": {"Vzz_1e21_V_per_m2": -2.63, "asymmetry": 0.8}, "O1": {"Vzz_1e21_V_per_m2": -13.1, "asymmetry": 0.79, "isotope": "17O", "quadrupole_coupling_size_MHz": 8.11, "highest_NQR_line_MHz": 2.22}, "O2": {"Vzz_1e21_V_per_m2": -13.1, "asymmetry": 0.68, "isotope": "17O", "quadrupole_coupling_size_MHz": 8.13, "highest_NQR_line_MHz": 2.27}, "O3": {"Vzz_1e21_V_per_m2": -13.3, "asymmetry": 0.49, "isotope": "17O", "quadrupole_coupling_size_MHz": 8.2, "highest_NQR_line_MHz": 2.36}}}, "structure": {"cell": {"a": 14.626, "b": 6.685, "c": 7.102, "beta": 89.34}, "sites": [["N", "4e", 0.491, 0.0857, 0.9685], ["H", "4e", 0.0322, 0.639, 0.89], ["H", "4e", 0.0779, 0.623, 0.0866], ["H", "4e", 0.2034, 0.6329, 0.3066], ["H", "4e", 0.2608, 0.0048, 0.2912], ["H", "4e", 0.3634, 0.7018, 0.4037], ["H", "4e", 0.4214, 0.0744, 0.3957], ["Mn", "2a", 0, 0, 0], ["C", "4e", 0.1282, 0.2268, 0.7322], ["C", "4e", 0.2232, 0.1857, 0.7919], ["C", "4e", 0.2517, 0.5116, 0.3237], ["C", "4e", 0.2841, 0.1561, 0.317], ["C", "4e", 0.34, 0.5506, 0.3791], ["C", "4e", 0.3727, 0.1943, 0.3738], ["C", "4e", 0.4006, 0.109, 0.9068], ["O", "4e", 0.0688, 0.714, 0.9806], ["O", "4e", 0.0698, 0.083, 0.743], ["O", "4e", 0.1077, 0.1019, 0.1748]], "relaxed_in": "r²SCAN+rVV10", "starting_structure": "a measured one from the Crystallography Open Database"}, "ground_state": {"method": "r²SCAN+rVV10", "program": "dft", "energy_above_hull_meV_per_atom": 212, "magnetic_order": "antiferromagnetic"}, "notes_on_the_results": {"notes": ["Among the atoms of Mn, Vzz lies along 2 different directions.", "By Löwdin's projections, Mn's d orbitals hold 5.21 electrons, and dxy + dx²−y² − (dxz + dyz)/2 − dz² is +0.03, with z along the axis of Vzz. These counts move charge from anions to cations, so they compare only between sites with like neighbours, and to about 0.03 electron. A positive imbalance makes Vzz more positive, but uneven p orbitals, which aren't counted, often outweigh it."]}, "run_times": {"this_property": ["r²SCAN+rVV10 single point with electric field gradients (70 atoms, 60 k-points, spin-polarised): 86 s on 16 vCPUs (AMD EPYC).", "r²SCAN+rVV10 single point (70 atoms, 60 k-points, spin-polarised): 2.6 min on 16 vCPUs (AMD EPYC).", "Together these used 64 vCPU-minutes."]}}